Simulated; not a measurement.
{"formula": "SrBi2S4", "space_group": "R-3m", "property": "spin–orbit splittings at the band edges", "method": {"name": "r²SCAN with spin–orbit coupling", "program": "dft", "known_error": "In our tests on 11 semiconductors with no atom heavier than tellurium, r²SCAN's split-off energies were typically 5% under the measured ones (in Carrier and Wei, arXiv:cond-mat/0403409), while its gaps are usually too narrow, and its spin splittings have had only one test against measurement (Sakano et al., arXiv:1205.3005)."}, "notes": ["The bands, and so the gap, were made self-consistent with spin–orbit coupling, with no atom moved.", "The crystal has an inversion, which with time reversal keeps every level twofold, so no band's spins are split.", "The remaining notes are on the crystal's structure and ground state.", "Without spin–orbit coupling, the gap in r²SCAN+rVV10 of a compound of Pb, Bi or Po can be far wider than the real one, as it is in PbTe and Bi₂Te₃.", "With spin–orbit coupling a gap in r²SCAN+rVV10 is usually too narrow, so it needn't be nearer the real one than the gap without."], "caution": "The crystal's structure or ground state is in some doubt; see the notes after the results.", "structure": {"cell": {"a": 4.091, "c": 38.426}, "sites": [["Sr", "3a", 0, 0, 0], ["Bi", "6c", 0, 0, 0.4281], ["S", "6c", 0, 0, 0.1307], ["S", "6c", 0, 0, 0.2873]], "relaxed_in": "r²SCAN+rVV10", "starting_structure": "a calculated one, made by putting other elements into a structure from the Materials Project or the Crystallography Open Database and relaxing it with the learned potential PET-OMat"}, "values": {"r²SCAN_gap_without_the_coupling_eV": 1.42, "r²SCAN_gap_with_the_coupling_eV": 0.79, "valence_top_at": "Γ", "conduction_bottom_at": "Γ", "valence_spin_splitting_meV": 0, "valence_spin_splitting_coefficient_α_eV_Å": 0, "conduction_spin_splitting_meV": 0, "conduction_spin_splitting_coefficient_α_eV_Å": 0}, "ground_state": {"method": "r²SCAN+rVV10", "program": "dft", "energy_above_hull_meV_per_atom": 63, "magnetic_order": "none"}, "notes_on_the_results": {"notes": ["Without the coupling, the conduction edge at Γ has three levels within 1.15 eV. With it, the second pair of levels there lies 399 meV higher than the first, and the third 1.72 eV higher. The closest fit to one threefold level has a split-off energy of 1.19 eV, with the reverse of the coupling's sign in p orbitals. That doesn't count as a value, since levels so far apart may be unrelated, and fit by chance.", "Without the coupling, the valence edge isn't a threefold level that lies clear of the other bands, so it gets no split-off energy.", "The remaining notes are on the crystal's structure and ground state.", "Another structure of this formula, one built by analogy with a form of PbBi₂S₄, in space group Pnma, lies 62 meV per atom below the crystal."]}, "run_times": {"this_property": ["r²SCAN single point, 2 runs (7 atoms): 5 s (64 k-points) and 10 s (256 k-points) on 4 vCPUs (Intel Xeon).", "r²SCAN single point with band energies, 2 runs (7 atoms, 64 k-points): 6 s (bands at 3 k-points) and 8 s (bands at 48 k-points) on 4 vCPUs (Intel Xeon).", "r²SCAN+SOC single point with band energies (7 atoms, 64 k-points, with a search for the band edges over many further k-points): 10 s on 16 vCPUs (Intel Xeon).", "Together these used 4.6 vCPU-minutes."]}}